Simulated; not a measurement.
{"formula": "USb2S6", "space_group": "C2/m", "property": "spin–orbit splittings at the band edges", "method": {"name": "r²SCAN with spin–orbit coupling", "program": "dft", "known_error": "In our tests on 11 semiconductors with no atom heavier than tellurium, r²SCAN's split-off energies were typically 5% under the measured ones (in Carrier and Wei, arXiv:cond-mat/0403409), while its gaps are usually too narrow, and its spin splittings have had only one test against measurement (Sakano et al., arXiv:1205.3005)."}, "notes": ["The bands, and so the gap, were made self-consistent with spin–orbit coupling, with no atom moved.", "The crystal has an inversion, which with time reversal keeps every level twofold, so no band's spins are split.", "Coordinates of k are in the reciprocal axes of the conventional cell.", "The remaining notes are on the crystal's structure and ground state.", "The ground state's two gaps alone don't show whether spin–orbit coupling has inverted the bands.", "Without spin–orbit coupling, a narrow gap in r²SCAN+rVV10 of a compound of Sb, Te, Hg or Tl can be too wide as well as too narrow.", "With spin–orbit coupling a gap in r²SCAN+rVV10 is usually too narrow, unless the bands are inverted, so it needn't be nearer the real one than the gap without."], "caution": "Some of these results are doubtful; see the notes after them.", "values": {"r²SCAN_gap_without_the_coupling_eV": 0.57, "r²SCAN_gap_with_the_coupling_eV": 0.33, "valence_top_at": "zone-boundary point k = (1, 0, 0)", "conduction_bottom_at": "zone-boundary point k = (0.5, 0.5, 0)", "valence_spin_splitting_meV": 0, "valence_spin_splitting_coefficient_α_eV_Å": 0, "conduction_spin_splitting_meV": 0, "conduction_spin_splitting_coefficient_α_eV_Å": 0}, "structure": {"cell": {"a": 17.676, "b": 3.93, "c": 6.773, "beta": 94.27}, "sites": [["U", "2a", 0, 0, 0], ["Sb", "4i", 0.3406, 0, 0.5602], ["S", "4i", 0.1337, 0, 0.1549], ["S", "4i", 0.2118, 0, 0.6845], ["S", "4i", 0.4687, 0, 0.2257]], "relaxed_in": "r²SCAN+rVV10", "starting_structure": "a calculated one from the Alexandria database"}, "ground_state": {"method": "r²SCAN+rVV10", "program": "dft", "energy_above_hull_meV_per_atom": 125, "magnetic_order": "none"}, "notes_on_the_results": {"notes": ["In so narrow a gap the coupling may have inverted the bands, which this calculation doesn't check.", "Without the coupling, the conduction edge at the zone-boundary point k = (0.5, 0.5, −0.5) has three levels within 280 meV. With it, the second pair of levels there lies 499 meV higher than the first, and the third 804 meV higher. The closest fit to one threefold level has a split-off energy of 620 meV. That doesn't count as a value, since they may be unrelated f levels of U.", "Without the coupling, the valence edge isn't a threefold level that lies clear of the other bands, so it gets no split-off energy."]}, "run_times": {"this_property": ["r²SCAN single point, 2 runs (9 atoms): 6 s (48 k-points) and 24 s (200 k-points) on 4 vCPUs (Intel Xeon).", "r²SCAN single point with band energies (9 atoms, 135 k-points, bands at 182 k-points): 8 s on 16 vCPUs (Intel Xeon).", "r²SCAN single point with band energies (9 atoms, 135 k-points, bands at 49 k-points): 24 s on 4 vCPUs (Intel Xeon).", "r²SCAN+SOC single point with band energies (9 atoms, 80 k-points, with a search for the band edges over many further k-points): 9 s on 16 vCPUs (Intel Xeon).", "Together these used 8.1 vCPU-minutes."]}}